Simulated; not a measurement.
{"formula": "La2YAg2", "space_group": "P4/mbm", "property": "relaxed structure and formation energy", "method": {"name": "r²SCAN", "program": "dft", "known_error": "On alloys and other crystals with few anions or none in our tests, it missed measured formation enthalpies by 0.05 eV per atom and volumes by 1.5% on average. Its competing phases and elements may have used any of our builds. Put on one zero, their energies agreed within 0.13 meV per atom in nine of ten, but about one magnetic run in fifty ended in another state."}, "notes": ["The hull is built from a list of measured and predicted phases of these elements, in the same method. Most of those were relaxed by a learned potential and then loosely by DFT, which in a few left the potential's cell as it was.", "In our tests the cohesive energies of 22 transition metals missed by 0.4 eV per atom on average, and a compound carries its elements' errors in proportion.", "The states at the Fermi level are averaged over about 0.1 eV.", "The formation energy is relative to double hcp La, hcp Y (ferromagnetic in r²SCAN, unlike the real metal; the moments lower that metal by about 40 meV per Y atom) and fcc Ag.", "Our list of phases has no other structure of this formula, so none was compared."], "structure": {"cell": {"a": 8.566, "c": 3.979}, "sites": [["La", "4g", 0.1722, 0.6722, 0], ["Y", "2b", 0, 0, 0.5], ["Ag", "4h", 0.3761, 0.8761, 0.5]], "relaxed_in": "r²SCAN", "before_relaxation": {"source": "a calculated one from the Alexandria database", "space_group": "P4/mbm", "cell": {"a": 8.58, "c": 3.982}, "sites": [["La", "4g", 0.1729, 0.6729, 0], ["Y", "2b", 0, 0, 0.5], ["Ag", "4h", 0.3759, 0.8759, 0.5]]}}, "values": {"formation_energy_eV_per_atom": -0.196, "energy_above_hull_meV_per_atom": 42, "cohesive_energy_eV_per_atom": 3.74, "band_gap_eV": 0.0, "states_at_fermi_level_per_eV_per_atom": 1.15, "unenhanced_sommerfeld_coefficient_mJ_per_K2_per_mol_of_atoms": 2.71, "density_g_per_cm3": 6.63, "volume_Å3_per_atom": 29.19, "magnetic_order": "none", "dimensions_of_bonding": 3, "is_polar": false, "nearest_neighbours_Å": {"Ag–Ag": 3.0, "La–Ag": 3.17, "Y–Ag": 3.39}, "neighbours": {"La": "6 Ag (2 at 3.17 and 4 at 3.25 Å), 4 Y at 3.74 Å and 2 La at 3.98 Å", "Y": "4 Ag at 3.39 Å, 8 La at 3.74 Å and 2 Y at 3.98 Å", "Ag": "1 Ag at 3.00 Å, 6 La (2 at 3.17 and 4 at 3.25 Å) and 2 Y at 3.39 Å"}, "lowest_mixture_of_other_formulas": [{"formula": "La2Ag", "space_group": "Pnma", "share_of_atoms": 0.6, "formation_energy_eV_per_atom": -0.181, "structure_is_by_analogy": true}, {"formula": "YAg", "space_group": "Pm-3m", "share_of_atoms": 0.4, "formation_energy_eV_per_atom": -0.323, "structure_is_from": "the Materials Project"}], "energy_above_that_mixture_meV_per_atom": 42}, "notes_on_the_results": {"notes": ["DFT reaches this structure both by itself and after a learned potential has taken the relaxation's first steps. No distortion of lower symmetry was looked for, except any that an order of spins or orbitals brings, so the crystal may be unstable against one.", "No lower state came from starting with parallel or opposed spins."]}, "run_times": {"relaxation_and_ground_state": ["The learned potential PET-MAD, first guess at the structure, which DFT may not use (10 atoms): 13 s on 4 vCPUs (AMD EPYC).", "r²SCAN single point, 9 runs (10 atoms): from 10 s (96 k-points, light settings) to 36 s (32 k-points, spin-polarised) on 4 vCPUs (AMD EPYC), summing to 3.3 min.", "r²SCAN single point, 3 runs (20 atoms, spin-polarised, light settings): from 18 s (54 k-points) to 30 s (48 k-points) on 16 vCPUs (AMD EPYC), summing to 68 s.", "r²SCAN relaxation, 4 runs (10 atoms): from 9 s (126 k-points, 3 steps) to 16 s (160 k-points, 8 steps) on 16 vCPUs (AMD EPYC), summing to 50 s.", "r²SCAN single point with band energies (10 atoms, 160 k-points, bands at 103 k-points): 13 s on 16 vCPUs (AMD EPYC).", "Together these used 49 vCPU-minutes."]}}